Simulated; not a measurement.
{"formula": "Y3AuS6", "space_group": "P-1", "property": "Bader charges", "method": {"name": "r²SCAN, with Bader's analysis of the density", "program": "our DFT code", "known_error": "In our tests on over 100 crystals, our DFT code's and VASP's mean charges of an element differed by 0.01 e in the median, and by about 0.3 e at most, in perchlorates, where our DFT code's match a calculation with all the electrons."}, "notes": ["Sites are numbered by element in the order of the structure's list, and are given only where an element's atoms differ by 0.05 e or more.", "A Bader charge is not an oxidation state: in a salt it's usually smaller, and in an alloy it also counts how the atoms share the space.", "Our own script averages the atoms' charges, and gives any maximum of the density on a bond between two like atoms of a non-metal or metalloid to those atoms.", "The values leave out spin–orbit coupling."], "values": {"mean_charges_e": {"Y": 2.06, "Au": 0.46, "S": -1.1}, "charges_of_unlike_sites_e": {"S1": -0.99, "S2": -0.98, "S3": -1.34}, "mean_basin_volumes_Å3": {"Y": 14.6, "Au": 21.4, "S": 27.6}}, "structure": {"cell": {"a": 4.182, "b": 6.691, "c": 8.486, "alpha": 88.7, "beta": 77.9, "gamma": 84.34}, "sites": [["Y", "1a", 0, 0, 0], ["Y", "2i", 0.3682, 0.5468, 0.2701], ["Au", "1b", 0, 0, 0.5], ["S", "2i", 0.1565, 0.6773, 0.5981], ["S", "2i", 0.172, 0.1694, 0.7052], ["S", "2i", 0.4436, 0.2635, 0.0324]], "relaxed_in": "r²SCAN", "starting_structure": "a calculated one from the Open Quantum Materials Database"}, "ground_state": {"method": "r²SCAN", "program": "our DFT code", "energy_above_hull_meV_per_atom": 66, "magnetic_order": "none"}, "notes_on_the_results": {"notes": ["The remaining notes are on the crystal's structure and ground state.", "At its size, the gap in r²SCAN is typically 20 to 40% too narrow, by our tests, and can be under half the real one."]}, "run_times": {"this_property": ["Our DFT code, r²SCAN single point with Bader charges (10 atoms, 192 k-points): 10 s on 16 vCPUs (AMD EPYC)."]}}